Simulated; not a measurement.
{"formula": "AgCu2PdCl6", "space_group": "R-3", "property": "relaxed structure and formation energy", "method": {"name": "r²SCAN+rVV10", "program": "dft", "known_error": "On compounds with a large volume per atom in our tests, it missed measured formation enthalpies by 0.06 eV per atom and volumes by 1.7% on average. Its competing phases and elements may have used any of our builds. Put on one zero, their energies agreed within 0.13 meV per atom in nine of ten, but about one magnetic run in fifty ended in another state."}, "notes": ["The hull is built from a list of measured and predicted phases of these elements, in the same method. Most of those were relaxed by a learned potential and then loosely by DFT, which in a few left the potential's cell as it was.", "In our tests the cohesive energies of 22 transition metals missed by 0.4 eV per atom on average, and a compound carries its elements' errors in proportion.", "The states at the Fermi level are averaged over about 0.1 eV.", "Our list of phases has no other structure of this formula, so none was compared.", "r²SCAN binds monovalent Cu in halides too weakly against divalent Cu and the metal, by 0.3 to 0.5 eV for each Cu atom in our tests against measurement. So it makes the real CuCl, CuBr and CuI unstable, and halides with less Cu too stable.", "Without a U, r²SCAN+rVV10 can turn an insulating oxide or halide with moments into a metal.", "r²SCAN+rVV10 can give a metal moments that are too large, or that the real one lacks, and can choose the wrong order."], "values": {"formation_energy_eV_per_atom": -0.677, "energy_above_hull_meV_per_atom": 47, "cohesive_energy_eV_per_atom": 3.05, "band_gap_eV": 0.0, "states_at_fermi_level_per_eV_per_atom": 0.36, "unenhanced_sommerfeld_coefficient_mJ_per_K2_per_mol_of_atoms": 0.84, "density_g_per_cm3": 4.42, "volume_Å3_per_atom": 20.79, "magnetic_order": "ferromagnetic", "kind_of_order_is_decided_in_this_method": true, "net_moment_μB_per_formula_unit": 1.0, "dimensions_of_bonding": 3, "is_polar": false, "nearest_neighbours_Å": {"Cu–Cl": 2.2, "Pd–Cl": 2.46, "Ag–Cl": 2.66}, "neighbours": {"Ag": "6 Cl at 2.66 Å [AgCl₆ octahedron]", "Cu": "3 Cl at 2.20 Å [CuCl₃ trigonal plane]", "Pd": "6 Cl at 2.46 Å [PdCl₆ octahedron]", "Cl": "1 Cu at 2.20 Å, 1 Pd at 2.46 Å and 1 Ag at 2.66 Å"}, "shortest_distances_of_other_pairs_Å": {"Cu–Pd": 3.93}, "lowest_mixture_of_other_formulas": [{"formula": "CuCl2", "space_group": "C2/m", "share_of_atoms": 0.6, "formation_energy_eV_per_atom": -0.804, "structure_is_from": "the Materials Project"}, {"formula": "AgCl", "space_group": "Fm-3m", "share_of_atoms": 0.2, "formation_energy_eV_per_atom": -0.673, "structure_is_from": "the Materials Project"}, {"formula": "PdCl2", "space_group": "P2_1/c", "share_of_atoms": 0.15, "formation_energy_eV_per_atom": -0.712, "structure_is_from": "the Materials Project"}, {"formula": "Pd", "share_of_atoms": 0.05}], "energy_above_that_mixture_meV_per_atom": 47}, "structure": {"cell": {"a": 6.383, "c": 17.682}, "sites": [["Ag", "3a", 0, 0, 0], ["Cu", "6c", 0, 0, 0.244], ["Pd", "3b", 0, 0, 0.5], ["Cl", "18f", 0.0031, 0.3172, 0.5802]], "relaxed_in": "r²SCAN+rVV10", "before_relaxation": {"source": "a calculated one from the Alexandria database", "space_group": "P-1", "cell": {"a": 5.992, "b": 6.926, "c": 7.33, "alpha": 80.68, "beta": 67.13, "gamma": 68.68}, "sites": [["Ag", "1a", 0, 0, 0], ["Cu", "2i", 0.1666, 0.2633, 0.2692], ["Pd", "1h", 0.5, 0.5, 0.5], ["Cl", "2i", 0.1274, 0.4287, 0.7098], ["Cl", "2i", 0.228, 0.9412, 0.2264], ["Cl", "2i", 0.4636, 0.7026, 0.7439]]}}, "notes_on_the_results": {"notes": ["DFT reaches this structure both by itself and after a learned potential has taken the relaxation's first steps. No distortion of lower symmetry was looked for, except any that an order of spins or orbitals brings, so the crystal may be unstable against one.", "The crystal's relaxation began in space group P-1 with 10 atoms in the primitive cell, and ended within 0.03 Å of the higher symmetry of space group R-3.", "Through its 6 Cl, Ag shares corners with 6 Cu and 6 Pd. Through its 3 Cl, Cu shares corners with 3 Ag and 3 Pd. Through its 6 Cl, Pd shares corners with 6 Ag and 6 Cu.", "The crystal's strongest bonds, judged by their lengths, formed layers before its relaxation, and now form a three-dimensional network. A bond that joins them, Pd–Cl, has shortened from 3.60 to 2.46 Å.", "The formation energy is relative to fcc Ag, fcc Cu, fcc Pd (ferromagnetic in r²SCAN+rVV10, unlike the real metal; the moments lower that metal by about 10 meV per Pd atom) and Cl₂ molecules."]}, "run_times": {"relaxation_and_ground_state": ["The learned potential PET-MAD, first guess at the structure, which DFT may not use (10 atoms): 17 s on 4 vCPUs (AMD EPYC).", "r²SCAN+rVV10 single point, 24 runs: from 6 s (10 atoms, 48 k-points, spin-polarised) to 63 s (20 atoms, 72 k-points, spin-polarised, light settings) on 16 vCPUs, summing to 7.5 min.", "r²SCAN+rVV10 relaxation, 13 runs: from 20 s (10 atoms, 100 k-points, spin-polarised, 2 steps) to 4.9 min (40 atoms, 60 k-points, spin-polarised, 6 steps) on 16 vCPUs (Intel Xeon), summing to 27 min.", "r²SCAN+rVV10 single point with band energies, 3 runs (10 atoms, 8×8×8 k-mesh, spin-polarised): from 52 s (bands at 84 k-points) to 62 s (bands at 90 k-points) on 16 vCPUs (Intel Xeon), summing to 2.9 min.", "Together these used 9.9 vCPU-hours."]}}